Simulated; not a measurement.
{"material": "Ca2N", "space_group": "R-3m (166)", "method": "Plane-wave PAW DFT in our DFT code, on a perfect, fully ordered crystal, which may really be disordered, or stable only at another pressure or temperature. The main method, r²SCAN, relaxed it at 0 K within its space group, and searched its primitive cell for a lower electronic or magnetic state. Its Fermi surface is in r²SCAN, PBEsol, LAK (the meta-GGA of Lebeda, Aschebrock and Kümmel) and HSE06, all from that structure and any moments, with no further search. Spin–orbit coupling is left out unless it's named. The interpolated bands were cut into sheets at a row of energies, for a thermal mean at 295 K, and Chambers's formula was summed over the electrons' semiclassical orbits on them, without magnetic breakdown. Except in any section on phonons, the scattering isn't calculated. Every state is assumed to have either the same mean free path λ or the same relaxation time, whose size then cancels from the weak-field Hall coefficient. The Hall tensors for assumed scattering in r²SCAN, PBEsol, LAK and HSE06, at 295 and 0 K, and any bands' parts of them, come instead from further runs, in which our own code summed the weak-field limit of Chambers's formula over the sheets' triangles, with no orbits. Those sheets were cut at the usual accuracy.", "definitions": "The Hall tensor R is that of E = (R B) × J, and is negative for electrons. Its mean is a third of its trace. The Hall density is 1/|eR|, from that mean, and counts the carriers only for a single round pocket. ρλ is the resistivity times an equal path, and its mean is that of the mean conductivity. The Hall mobility is the size of the mean R over the mean resistivity, so in an anisotropic metal it mixes directions. It's left out where the anisotropy is extreme, or puts it above the mobility for every choice of axes. The ballistic conductance is per area of the named plane. x lies along a, y in the plane of a and b, and z at right angles to both.", "tests": "Our tests, as shares of a Hall tensor's largest component (or of 0.5e-10 m³/C, if that is more), for assumed scattering: in the main method, finer meshes and sheets moved about 4,000 metals' tensors at 0 K by a median 0.3%, about one in 100 by over 10%, and the worst by 56%. Our own sum over the triangles stands in for the orbits where the usual sheets failed, where ρλ differs over tenfold between directions, or where the tensors at 0 and 295 K lie very far apart. In PBEsol, VASP with BoltzTraP2 repeated 131 cells of up to 8 atoms within a median 2.5% for equal paths and 5% for equal times, though a tenth were over about 20% off, and the worst 73%. The finer settings moved the mean transverse magnetoresistance at 100 T nm by a median 0.3% of itself and up to 20%, where it's over 0.001%. HSE06's k-mesh is twice as coarse as the others', and neither it nor the phonons' meshes were tested.", "lab_check": "Our Hall coefficients missed their lab check, which was fixed beforehand for equal paths. In 15 nonmagnetic compounds at room temperature, two of them silicides and none an aluminide, the main method's differed from the measured ones by a median 59%, with one sign wrong, and 5 of 14 elements' signs were wrong too. For equal times the compounds' differed by 57%, with no sign wrong. With the phonons' own scattering they differed by 39%, with no sign wrong, in the 14 that gave a value. Most of the measurements are of films or were read off figures, and three doubtful ones were left out. Other studies of three of our worst misses, which we looked for only afterwards, differ from those used by up to tenfold and lie nearer to ours, so these figures may overstate our errors up to twofold.", "series": ["Crystals in R-3m with 1 N and 2 X in the primitive cell: Hall coefficients"], "doubts": ["Dispersion may matter to its structure, and was left out, so any weakly bound layers or chains may lie too far apart.", "Some of these results are doubtful; see the notes after them."], "with_the_phonons'_scattering": {"method": "The linearised Boltzmann equation was solved at 295 K, at each functional's own 0 K lattice and without spin–orbit coupling, with harmonic phonons and their couplings from density-functional perturbation theory. It leaves out thermal expansion, anharmonicity, defects and all other scattering. The mean free path is ρλ over the resistivity, averaged over three axes.", "by_method": {"r²SCAN": {"Hall_coefficient_1e-10_m3_C": {"field along a": -11.3, "field along c": -4.68, "mean": -9.07}, "resistivity_uohm_cm": {"along a": 6.58, "along c": 140.0, "mean": 9.64}, "mean_free_path_nm": 30.6, "cell_lengths_A": [3.591, 3.591, 19.312]}, "PBEsol": {"Hall_coefficient_1e-10_m3_C": {"field along a": -9.93, "field along c": -4.6, "mean": -8.15}, "resistivity_uohm_cm": {"along a": 7.46, "along c": 118.0, "mean": 10.8}, "mean_free_path_nm": 26.6, "Hall_mobility_cm2_V_s": 75.0, "cell_lengths_A": [3.558, 3.558, 19.042]}, "RPBE": {"Hall_coefficient_1e-10_m3_C": {"field along a": -12.0, "field along c": -4.93, "mean": -9.65}, "resistivity_uohm_cm": {"along a": 9.2, "along c": 160.0, "mean": 13.4}, "mean_free_path_nm": 22.7, "Hall_mobility_cm2_V_s": 72.0, "cell_lengths_A": [3.649, 3.649, 19.514]}}, "the_resistivity's_lab_check": "This method missed its lab check. At room temperature the main method differed from the measured phonon-limited resistivities of 10 compounds by a factor of 1.6 on average (7 too low). Studies of one compound can differ by 70%. It differed from 16 less certain values, most of which include defects' resistance, by a factor of 1.9 on average (15 too low)."}, "Hall_coefficient_at_295_K_for_assumed_scattering_1e-10_m3_C": {"r²SCAN": {"equal_mean_free_paths": {"field along a": -2.35, "field along c": -4.45, "mean": -3.05}, "equal_relaxation_times": {"field along a": -8.06, "field along c": -4.6, "mean": -6.91}}, "PBEsol": {"equal_mean_free_paths": {"field along a": -2.41, "field along c": -4.42, "mean": -3.08}, "equal_relaxation_times": {"field along a": -8.05, "field along c": -4.64, "mean": -6.92}}, "LAK": {"equal_mean_free_paths": {"field along a": -2.36, "field along c": -4.45, "mean": -3.05}, "equal_relaxation_times": {"field along a": -8.28, "field along c": -4.6, "mean": -7.05}}, "HSE06": {"equal_mean_free_paths": {"field along a": -2.33, "field along c": -4.46, "mean": -3.04}, "equal_relaxation_times": {"field along a": -8.38, "field along c": -4.57, "mean": -7.11}}}, "its_mean_for_equal_paths": {"sign": "All 4 methods with a value have it negative, though they share that assumption.", "range_across_methods_1e-10_m3_C": 0.04, "as_percent_of_their_mean_size": 1.3}, "from_that_mean": {"r²SCAN": {"sign": "as of electrons", "Hall_density_1e22_per_cm3": 2.05, "Hall_density_per_atom": 0.49, "Hall_mobility_for_each_nm_of_path_cm2_V_s": 0.938}, "PBEsol": {"sign": "as of electrons", "Hall_density_1e22_per_cm3": 2.03, "Hall_density_per_atom": 0.485, "Hall_mobility_for_each_nm_of_path_cm2_V_s": 0.952}, "LAK": {"sign": "as of electrons", "Hall_density_1e22_per_cm3": 2.04, "Hall_density_per_atom": 0.49, "Hall_mobility_for_each_nm_of_path_cm2_V_s": 0.936}, "HSE06": {"sign": "as of electrons", "Hall_density_1e22_per_cm3": 2.05, "Hall_density_per_atom": 0.492, "Hall_mobility_for_each_nm_of_path_cm2_V_s": 0.929}}, "by_band_in_r²SCAN_for_equal_paths": {"about": "The bands near the Fermi level, upwards in energy, but for those with next to no part. Two that a screw axis sticks together on a face of the zone count as one.", "bands": [{"percent_of_the_conductivity": 100.0, "part_of_the_mean_Hall_coefficient_1e-10_m3_C": -3.05}]}, "magnetoresistance": {"about": "The rise of the resistivity in a field, in % and to no finer than 0.001, for equal paths. It depends only on the field times the path. A mean is over fields and currents along x, y and z. These values have no lab check.", "transverse_mean": {"r²SCAN": {"100 T nm": 0.16, "1000 T nm": 13.0}, "PBEsol": {"100 T nm": 0.16, "1000 T nm": 13.0}, "LAK": {"100 T nm": 0.16, "1000 T nm": 13.0}, "HSE06": {"100 T nm": 0.16, "1000 T nm": 13.0}}, "longitudinal_mean": {"r²SCAN": {"100 T nm": 0.084, "1000 T nm": 6.5}, "PBEsol": {"100 T nm": 0.1, "1000 T nm": 7.9}, "LAK": {"100 T nm": 0.089, "1000 T nm": 6.9}, "HSE06": {"100 T nm": 0.069, "1000 T nm": 5.3}}, "in_r²SCAN_at_100_T_nm": {"field along x": {"current along x": 0.007, "current along y": 0.003, "current along z": 0.48}, "field along y": {"current along x": 0.003, "current along y": 0.007, "current along z": 0.48}, "field along z": {"current along x": 0.006, "current along y": 0.006, "current along z": 0.24}}}, "Fermi_surface": {"r²SCAN": {"rho_lambda_1e-16_ohm_m2": {"along a": 22.4, "along c": 334.0, "mean": 32.5}, "mean_speed_1e5_m_s": 5.28, "ballistic_conductance_1e15_S_m2": {"(0001)": 0.0748, "(10-10)": 0.287, "(11-20)": 0.29, "(10-11)": 0.285}}, "PBEsol": {"rho_lambda_1e-16_ohm_m2": {"along a": 22.5, "along c": 278.0, "mean": 32.4}, "mean_speed_1e5_m_s": 4.69, "ballistic_conductance_1e15_S_m2": {"(0001)": 0.0819, "(10-10)": 0.288, "(11-20)": 0.29, "(10-11)": 0.286}}, "LAK": {"rho_lambda_1e-16_ohm_m2": {"along a": 22.4, "along c": 373.0, "mean": 32.6}, "mean_speed_1e5_m_s": 5.5, "ballistic_conductance_1e15_S_m2": {"(0001)": 0.0707, "(10-10)": 0.287, "(11-20)": 0.29, "(10-11)": 0.285}}, "HSE06": {"rho_lambda_1e-16_ohm_m2": {"along a": 22.4, "along c": 410.0, "mean": 32.7}, "mean_speed_1e5_m_s": 6.25, "ballistic_conductance_1e15_S_m2": {"(0001)": 0.0673, "(10-10)": 0.287, "(11-20)": 0.289, "(10-11)": 0.284}}}, "at_0_K": {"Hall_coefficient_1e-10_m3_C": {"r²SCAN": {"equal_mean_free_paths": {"field along a": -2.35, "field along c": -4.44, "mean": -3.05}, "equal_relaxation_times": {"field along a": -8.06, "field along c": -4.6, "mean": -6.91}}}, "largest_change_of_a_component_with_finer_meshes_and_sheets_in_r²SCAN": {"equal_mean_free_paths": {"1e-10_m3_C": 0.007, "percent_of_the_largest_component": 0.2}, "equal_relaxation_times": {"1e-10_m3_C": 0.019, "percent_of_the_largest_component": 0.2}}}, "copper_calculated_likewise": {"Hall_coefficient_at_295_K_1e-10_m3_C": {"with_the_phonons'_scattering": {"r²SCAN": -0.399, "PBEsol": -0.389, "RPBE": -0.477}, "equal_mean_free_paths": {"r²SCAN": -0.357, "PBEsol": -0.358, "LAK": -0.35, "HSE06": -0.375}, "equal_relaxation_times": {"r²SCAN": -0.452, "PBEsol": -0.453, "LAK": -0.444, "HSE06": -0.472}}, "transverse_magnetoresistance_at_100_T_nm_percent": {"r²SCAN": 0.027, "PBEsol": 0.027, "LAK": 0.027, "HSE06": 0.028}}, "structure_in_r²SCAN": {"conventional_cell": {"lengths_A": [3.5914, 3.5914, 19.3118], "angles_deg": [90.0, 90.0, 120.0]}, "primitive_vectors_A": [[1.7957, 1.0367, 6.4373], [-1.7957, 1.0367, 6.4373], [0.0, -2.0735, 6.4373]], "fractional_sites": [["Ca", 0.2689, 0.2689, 0.2689], ["Ca", 0.7311, 0.7311, 0.7311], ["N", 0.0, 0.0, 0.0]]}, "notes_on_the_results": {"doubts": ["In r²SCAN its ρλ differs 15-fold between directions, so a polycrystal's Hall coefficient can lie far from this mean."]}, "run_times": ["r²SCAN relaxation of the crystal, with a search for lower electronic states, in our DFT code (3 atoms): 252 s on 32 vCPUs (Intel Xeon).", "r²SCAN Fermi sheets at 295 K, with their orbits in a magnetic field, in our DFT code (3 atoms): 16 s on 16 vCPUs (Intel Xeon).", "r²SCAN Fermi sheets at 0 K, with their orbits in a magnetic field, in our DFT code, 2 runs (3 atoms): 18 to 21 s each on 16 vCPUs (AMD EPYC, Intel Xeon).", "PBEsol Fermi sheets at 295 K, with their orbits in a magnetic field, in our DFT code (3 atoms): 11 s on 16 vCPUs (AMD EPYC).", "LAK Fermi sheets at 295 K, with their orbits in a magnetic field, in our DFT code (3 atoms): 13 s on 16 vCPUs (AMD EPYC).", "HSE06 Fermi sheets at 295 K, with their orbits in a magnetic field, in our DFT code (3 atoms): 94 s on 16 vCPUs (Intel Xeon).", "r²SCAN phonons and their Hall coefficient, in our DFT code (3 atoms): 599 s on 32 vCPUs (AMD EPYC).", "PBEsol relaxation of the crystal, with a search for lower electronic states, in our DFT code (3 atoms): 85 s on 32 vCPUs (Intel Xeon).", "PBEsol phonons and their Hall coefficient, in our DFT code (3 atoms): 293 s on 32 vCPUs (AMD EPYC).", "RPBE relaxation of the crystal, with a search for lower electronic states, in our DFT code (3 atoms): 173 s on 32 vCPUs (Intel Xeon).", "RPBE phonons and their Hall coefficient, in our DFT code (3 atoms): 598 s on 32 vCPUs (Intel Xeon).", "r²SCAN Fermi sheets at 295 K, for the sum over their triangles, in our DFT code (3 atoms): 46 s on 16 vCPUs (AMD EPYC).", "PBEsol Fermi sheets at 295 K, for the sum over their triangles, in our DFT code (3 atoms): 35 s on 16 vCPUs (Intel Xeon).", "LAK Fermi sheets at 295 K, for the sum over their triangles, in our DFT code (3 atoms): 46 s on 16 vCPUs (Intel Xeon).", "HSE06 Fermi sheets at 295 K, for the sum over their triangles, in our DFT code (3 atoms): 97 s on 16 vCPUs (AMD EPYC).", "r²SCAN Fermi sheets at 0 K, for the sum over their triangles, in our DFT code (3 atoms): 19 s on 16 vCPUs (AMD EPYC)."]}